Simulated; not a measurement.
{"formula": "Ta13Mo3", "space_group": "Amm2", "property": "electric field gradients and quadrupole couplings", "method": {"name": "r²SCAN", "program": "dft", "known_error": "In our tests on 74 crystals, 83 quadrupole couplings of various elements lay typically 10% from the measured ones, and within 25% four times in five, though small ones can be far off."}, "notes": ["The gradients are for atoms at rest. Vzz is the tensor's principal value of largest size. A coupling is the size of eQVzz/h, for the isotope's tabulated quadrupole moment Q (Stone, IAEA, INDC(NDS)-0833, 2021). A site's number counts its element's sites in the structure's order.", "Spin–orbit coupling is left out, which can move the gradients at and beside Ta. In our tests it moved some heavy elements' by next to nothing, and Bi's in Bi₂Se₃ by over half."], "caution": "Some of these results are doubtful; see the notes after them.", "values": {"sites": {"Ta1": {"Vzz_1e21_V_per_m2": 3.29, "asymmetry": 0.36, "isotope": "181Ta", "quadrupole_coupling_size_MHz": 252, "highest_NQR_line_MHz": 53.3}, "Ta2": {"Vzz_1e21_V_per_m2": -4.38, "asymmetry": 0.76, "isotope": "181Ta", "quadrupole_coupling_size_MHz": 336, "highest_NQR_line_MHz": 67.5}, "Ta3": {"Vzz_1e21_V_per_m2": 2.77, "asymmetry": 0.24, "isotope": "181Ta", "quadrupole_coupling_size_MHz": 212, "highest_NQR_line_MHz": 45.2}, "Ta4": {"Vzz_1e21_V_per_m2": null}, "Ta5": {"Vzz_1e21_V_per_m2": null}, "Ta6": {"Vzz_1e21_V_per_m2": 2.42, "asymmetry": 0.15, "isotope": "181Ta", "quadrupole_coupling_size_MHz": 186, "highest_NQR_line_MHz": 39.7}, "Ta7": {"Vzz_1e21_V_per_m2": 2.57, "asymmetry": 0.96, "isotope": "181Ta", "quadrupole_coupling_size_MHz": 197, "highest_NQR_line_MHz": 38.1}, "Mo1": {"Vzz_1e21_V_per_m2": 1.17, "asymmetry": 0.44, "Vzz_axis": "along b", "isotope": "95Mo", "quadrupole_coupling_size_MHz": 0.621, "highest_NQR_line_MHz": 0.18}, "Mo2": {"Vzz_1e21_V_per_m2": -1.31, "asymmetry": 0.48, "Vzz_axis": "at 86° to its shortest bond (to Ta)", "isotope": "95Mo", "quadrupole_coupling_size_MHz": 0.695, "highest_NQR_line_MHz": 0.2}}}, "structure": {"cell": {"a": 6.521, "b": 9.2, "c": 9.355}, "sites": [["Ta", "2a", 0, 0, 0], ["Ta", "2a", 0, 0, 0.492], ["Ta", "2b", 0.5, 0, 0.0022], ["Ta", "4c", 0.2529, 0, 0.7456], ["Ta", "4d", 0, 0.2419, 0.2466], ["Ta", "4e", 0.5, 0.2415, 0.2478], ["Ta", "8f", 0.2537, 0.2452, 0.4978], ["Mo", "2b", 0.5, 0, 0.497], ["Mo", "4c", 0.2512, 0, 0.2477]], "relaxed_in": "r²SCAN", "starting_structure": "a calculated one from the Alexandria database"}, "ground_state": {"method": "r²SCAN", "program": "dft", "energy_above_hull_meV_per_atom": 39, "magnetic_order": "none"}, "notes_on_the_results": {"notes": ["In 10²¹ V/m², Vzz comes out as −2.48 (asymmetry 0.40) at Ta4 and +1.21 (asymmetry 0.26) at Ta5. That isn't given as a value, since it changes much with the k-points.", "At Mo1, a coarser mesh of k-points changes the gradient by 20%.", "At Mo2, a coarser mesh of k-points changes the gradient by 18%.", "By Löwdin's projections, Mo1's d orbitals hold 5.36 electrons, and dxy + dx²−y² − (dxz + dyz)/2 − dz² is −0.09, with z along the axis of Vzz; Mo2's d orbitals hold 5.40 electrons, and dxy + dx²−y² − (dxz + dyz)/2 − dz² is +0.08, with z along the axis of Vzz. These counts move charge from anions to cations, so they compare only between sites with like neighbours, and to about 0.03 electron. A positive imbalance makes Vzz more positive, but uneven p orbitals, which aren't counted, often outweigh it.", "At Ta1, Ta2, Ta3, Ta6 and Ta7, a coarser mesh of k-points may change the gradient by up to a quarter, or by 0.04 × 10²¹ V/m² where it is small.", "Where the asymmetry is near 1, Vzz's sign and axis say little."]}, "run_times": {"this_property": ["r²SCAN single point with electric field gradients, 2 runs (16 atoms): 14 s (320 k-points) and 53 s (700 k-points) on 16 vCPUs.", "r²SCAN single point (16 atoms, 320 k-points): 27 s on 16 vCPUs (AMD EPYC).", "Together these used 25 vCPU-minutes."]}}